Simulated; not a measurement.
{"formula": "Ba2TeO5", "space_group": "C2/c", "property": "band gap under pressure", "method": {"name": "r²SCAN, from cells of slightly less and more volume with the shape and atoms relaxed, at 0 K", "program": "dft", "known_error": "In our tests of r²SCAN on nine mostly stiff crystals without moments, the gap's dE/d ln V was on average 1.0 eV from the measured one and its dE/dP 7 meV per GPa, though a soft crystal's error per GPa can be many times that."}, "notes": ["The slopes leave out spin–orbit coupling, which can change them.", "The remaining notes are on the crystal's structure and ground state.", "The gap in r²SCAN is typically 20 to 30% too narrow, by our tests."], "caution": "Some of these results are doubtful; see the notes after them.", "values": {"gap_slope_with_pressure_meV_per_GPa": 65.2, "gap_slope_with_log_volume_eV": -5.98, "least_direct_gap_slope_with_log_volume_eV": -5.98, "hydrostatic_bulk_modulus_GPa": 91.8}, "structure": {"cell": {"a": 13.034, "b": 6.119, "c": 7.661, "beta": 123.26}, "sites": [["Ba", "8f", 0.1624, 0.4948, 0.4803], ["Te", "4a", 0, 0, 0], ["O", "4e", 0, 0.8744, 0.25], ["O", "8f", 0.0543, 0.2797, 0.1232], ["O", "8f", 0.1664, 0.0958, 0.6262]], "relaxed_in": "r²SCAN", "starting_structure": "a calculated one from the Open Quantum Materials Database"}, "ground_state": {"method": "r²SCAN", "program": "dft", "energy_above_hull_meV_per_atom": 38, "band_gap_eV": 3.28, "band_gap_with_spin_orbit_eV": 3.29, "magnetic_order": "none"}, "notes_on_the_results": {"notes": ["With 2% less and more volume (steps of 0.02 in ln V), and the shape and atoms relaxed, the pressure changes by +1.94 and −1.73 GPa, which is a bulk modulus of 91.8 GPa. Each 1% of volume changes a by 0.29%, b by 0.41% and c by 0.26%, and the angles too.", "The r²SCAN gap changes by +120 meV when squeezed and by −119 meV when stretched, so dE/d ln V is −5.98 eV and dE/dP is 65.2 meV per GPa.", "The gap stays direct, so the least direct gap has nearly the same slope.", "In this method a strain lowers the structure's energy, so it is mechanically unstable, and these results are for it with its symmetry kept."]}, "run_times": {"this_property": ["r²SCAN relaxation in a fixed cell, 7 runs (16 atoms, 144 k-points): from 10 s (1 step) to 19 s (5 steps) on 16 vCPUs (AMD EPYC), summing to 1.8 min.", "r²SCAN single point with band energies, 3 runs (16 atoms, 36 k-points, bands at 50 k-points): 6 to 8 s each on 16 vCPUs (AMD EPYC), summing to 22 s.", "Together these used 34 vCPU-minutes."]}}